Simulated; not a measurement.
{"formula": "Ti4Ni2Zn5", "space_group": "P2/m", "property": "orbital make-up of the electronic states", "method": {"name": "r²SCAN, with Löwdin's projections of the states", "program": "our DFT code", "known_error": "In our tests on 61 crystals, our DFT code and VASP agreed within 0.05 eV on a centre and 1 point on a share nine times in ten, but another choice of orbitals often changes a share by 10 to 60% of itself, and typically moves a centre by 0.1 eV, or by 0.3 for an early metal's d and 0.7 for a metal's p."}, "notes": ["Our DFT code projects the states on free atoms' orbitals, made orthogonal by Löwdin's method, and our own script averages over energy, so counts and shares are approximate.", "A shell's centre is the mean energy of the middle 80% of its filled states, over all its element's atoms, and its marks are the means around their 10% and 90% points. Its count includes its share of the bonds, so a formally empty shell has one too.", "In our tests against measurement (in arXiv:1505.05245 and arXiv:2007.11150), r²SCAN put the d states of Zn and Cd 1.6 to 3.2 eV too high.", "Energies are from the Fermi level, and states are counted down to −12 eV, or −17 for Ti 3d and Zn 3d. A shell may have gaps between its marks, so its centre is a mean and needn't be a level. Weight in a distant band can pull a mark far out, and the centre too.", "Densities of states are of both spins, and are converged to about 5%, except beside narrow peaks and in dips. Those at the Fermi level are averaged over about 0.1 eV, so beside a steep edge they take in its tail.", "The rest of the states lies in shells that aren't named, such as most elements' outer s, or in no orbital, as between the atoms. Most metals' empty p shells aren't projected on, so their neighbours' counts and shares take in part of that weight.", "The remaining notes are on the crystal's structure and ground state.", "r²SCAN can give a metal moments that are too large, or that the real one lacks, and can choose the wrong order."], "caution": "The crystal's structure or ground state is in some doubt; see the notes after the results.", "structure": {"cell": {"a": 6.641, "b": 2.764, "c": 8.675, "beta": 93.16}, "sites": [["Ti", "2m", 0.243, 0, 0.5467], ["Ti", "2m", 0.3542, 0, 0.1208], ["Ni", "2n", 0.4415, 0.5, 0.3619], ["Zn", "1b", 0, 0.5, 0], ["Zn", "2n", 0.0656, 0.5, 0.2951], ["Zn", "2n", 0.2955, 0.5, 0.8336]], "relaxed_in": "r²SCAN", "starting_structure": "a calculated one from the Alexandria database"}, "values": {"filled_shells": {"Ti 3d": {"electrons_per_atom": 3.2, "centre_eV": -1.65, "lower_mark_eV": -4.4, "upper_mark_eV": -0.3}, "Ni 3d": {"electrons_per_atom": 8.8, "centre_eV": -2.38, "lower_mark_eV": -3.5, "upper_mark_eV": -1.2}, "Zn 3d": {"electrons_per_atom": 9.9, "centre_eV": -7.4, "lower_mark_eV": -7.9, "upper_mark_eV": -7.0}}, "states_at_the_fermi_level_per_eV_per_atom": 0.6, "mean_states_per_eV_per_atom_in_ranges_from_the_fermi_level": {"−1.5 to 0 eV": 0.72, "−0.3 to 0 eV": 0.65, "0 to 0.3 eV": 0.58, "0 to 1.5 eV": 0.68}, "shares_at_the_fermi_level_percent": {"Ti 3d": 65, "Ni 3d": 12, "Zn 3d": 1, "the rest": 22}, "states_at_the_fermi_level_per_eV_per_atom_of_its_element": {"Ti 3d": 1.07, "Ni 3d": 0.39, "Zn 3d": 0.013}}, "ground_state": {"method": "r²SCAN", "program": "our DFT code", "energy_above_hull_meV_per_atom": 84, "magnetic_order": "ferrimagnetic", "kind_of_order_is_decided_in_this_method": false}, "notes_on_the_results": {"notes": ["Within 1.5 eV of the Fermi level the density of states, per eV and atom and averaged over about 0.1 eV, is highest (0.92) at −0.40 eV. Within 1.5 eV of the Fermi level it is lowest (0.55) at +1.20 eV.", "The remaining notes are on the crystal's structure and ground state.", "The magnetic order is undecided, since the lowest states are too close to rank with confidence."]}, "run_times": {"this_property": ["Our DFT code, r²SCAN single point with density of states (11 atoms, 312 k-points, 1,920-point k-mesh for the density of states, spin-polarised): 1.7 min on 16 vCPUs (AMD EPYC)."]}}